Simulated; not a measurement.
{"formula": "Ge(SeO3)2", "space_group": "P2_1/c", "property": "core-level binding energy in X-ray photoemission", "of": {"line": "Ge 3d5/2"}, "method": {"name": "HSE06 without the valence electrons' spin–orbit coupling, with a core electron taken out of one atom in a supercell of 36 atoms, and the valence electrons relaxed (ΔSCF)", "program": "dft", "known_error": "In our tests without moments, this calculation in HSE06 put 15 measured lines of elements past Ti too low by 0.4 to 2.8 eV, so only differences between one element's crystals should be set against measurements."}, "notes": ["The hole leaves the supercell charged. The DFT code adds 0.78 eV for its periodic images, with the electrons' permittivity of 3.1 to 3.6 that it gives in r²SCAN.", "Counted from the valence band's top, an energy tells as much of that top as of the atom's charge, and a spectrum that is counted from the Fermi level would lie higher.", "The energies are the calculation's own, with no measured line to set their scale. In the supercell, the DFT code's search for a lower state of the electrons was off. Satellites, vibrations and surfaces are left out.", "The remaining notes are on the crystal's structure and ground state.", "The gap in r²SCAN is typically 20 to 30% too narrow, by our tests."], "values": {"binding_energy_from_the_valence_band_top_eV": 28.48, "counted_from": "the valence band's top"}, "structure": {"cell": {"a": 5.067, "b": 6.879, "c": 8.83, "beta": 124.1}, "sites": [["Ge", "2a", 0, 0, 0], ["Se", "4e", 0.3106, 0.1727, 0.7964], ["O", "4e", 0.1951, 0.0891, 0.242], ["O", "4e", 0.2882, 0.7128, 0.5872], ["O", "4e", 0.2839, 0.1604, 0.9828]], "relaxed_in": "r²SCAN", "starting_structure": "a calculated one from the Materials Project"}, "ground_state": {"method": "r²SCAN", "program": "dft", "energy_above_hull_meV_per_atom": 0, "magnetic_order": "none"}, "notes_on_the_results": {"notes": ["The same calculation in plain r²SCAN gives 29.98 eV. Part of that difference is the core's own, and alike in all of the element's crystals.", "The energies include +0.06 eV, by which a finer search of the k-points moves their zero in the ground state's own functional."]}, "run_times": {"this_property": ["HSE06 single point (18 atoms, 16 k-points): 16 s on 16 vCPUs (AMD EPYC).", "r²SCAN DFPT permittivity and Born charges with their ground state (18 atoms, 40 k-points, further k-points of its own for the field's response): 12 s on 16 vCPUs (AMD EPYC).", "pydefect, image-charge correction: 2 s on 4 vCPUs (AMD EPYC).", "HSE06 ΔSCF core-level binding energy from a ground state and a spin-polarised core-hole run (36 atoms, 8 k-points): 7.9 min on 16 vCPUs (AMD EPYC).", "r²SCAN single point (18 atoms, 16 k-points): 6 s on 4 vCPUs (AMD EPYC).", "r²SCAN ΔSCF core-level binding energy from a ground state and a spin-polarised core-hole run (36 atoms, 8 k-points): 25 s on 16 vCPUs (AMD EPYC).", "Together these used 2.3 vCPU-hours."]}}